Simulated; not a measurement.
{"formula": "CsAc2PtO5", "space_group": "P4/mbm", "property": "magnetic ground state among collinear orders", "method": {"name": "r²SCAN", "program": "dft", "known_error": "On insulators without a U in our tests, it told rightly whether a magnet has a net moment or is an antiferromagnet in 124 of 135, missed measured ordered moments by 0.4 μB on average, and gave an order to 9 of 22 that really have none."}, "notes": ["The moments are spins alone, and a site's is that within a sphere whose radius is about 0.4 of its atom's shortest bond.", "A label such as O2 counts that element's sites, in the structure's order.", "The values with spin–orbit coupling rest on a further run, with no atom moved and the spins started along c. All the others leave it out.", "The magnetic orders were compared without spin–orbit coupling, which is strong on Pt, and can change which is lowest."], "caution": "Some of these results are doubtful; see the notes after them.", "values": {"magnetic_order": "antiferromagnetic", "kind_of_order_is_decided_in_this_method": true, "net_moment_μB_per_formula_unit": 0.0, "site_moments_μB": {"Pt": [0.4, -0.4], "O2": [0.09, -0.09]}, "with_spin_orbit": {"sizes_of_spin_moments_μB": {"Pt": 0.26}}, "without_it_on_the_same_k_points": {"sizes_of_spin_moments_μB": {"Pt": 0.4}}, "list_of_orders": [{"order": "the ground state's order (spins opposed in all of the Pt–Pt pairs at 5.16 Å, all at 5.97 Å and none at 7.29 Å)", "energy_meV_per_magnetic_atom": -9.3}, {"order": "spins opposed in half of the Pt–Pt pairs at 5.16 Å, all at 5.97 Å and half at 7.29 Å", "energy_meV_per_magnetic_atom": -9.1}, {"order": "spins opposed in half of the Pt–Pt pairs at 5.16 Å, all at 5.97 Å and all at 7.29 Å", "energy_meV_per_magnetic_atom": -8.9}, {"order": "spins opposed in none of the Pt–Pt pairs at 5.16 Å, all at 5.97 Å and none at 7.29 Å", "energy_meV_per_magnetic_atom": -8.7}, {"order": "parallel spins", "energy_meV_per_magnetic_atom": 0}]}, "structure": {"cell": {"a": 7.295, "c": 5.965}, "sites": [["Cs", "2a", 0, 0, 0], ["Pt", "2d", 0, 0.5, 0], ["Ac", "4h", 0.1819, 0.6819, 0.5], ["O", "2b", 0, 0, 0.5], ["O", "8k", 0.3726, 0.8726, 0.2468]], "relaxed_in": "r²SCAN", "starting_structure": "a calculated one from the Alexandria database"}, "ground_state": {"method": "r²SCAN", "program": "dft", "energy_above_hull_meV_per_atom": 28}, "notes_on_the_results": {"notes": ["By their coarse meshes of k-points, the list's energies can be several meV off.", "Spins are opposed in all of the Pt–Pt pairs at 5.16 Å and in all at 5.97 Å.", "This is the lowest state found from nine collinear starts. The list's distances and energies, per Pt, are from rougher runs with fewer k-points, on the structure relaxed from parallel spins. With the full k-points, and relaxed only where that promised a gain, this state lies 9.1 meV per Pt below parallel spins. Relaxing this order promised next to no gain, so its structure is the one to which the parallel start relaxed. The list leaves out further states, from +0.3 up.", "The ground state's band edges weren't searched for again with spin–orbit coupling, so its gap with that may be too wide.", "Without a U, the gap in r²SCAN of a compound with moments on an open d shell can be several times too narrow."]}}